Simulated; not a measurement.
{"formula": "Ag2GaBO4", "space_group": "I-4", "property": "point defect", "of": {"defect": "Be on B's site"}, "method": {"name": "HSE06 supercell at one k-point, with the atoms held where r²SCAN left them after a search in PBEsol, and corrected for its size", "program": "VASP 6.6.1, with our DFT code for the band gap and the permittivities, and pydefect 0.10.1 for the correction", "known_error": "Only two deep acceptors' levels were checked, which were 0.06 and 0.13 eV deeper than measured; it binds localised holes less deeply than our study in r²SCAN, by up to 2 eV in the widest gaps."}, "notes": ["Charges from +1 to −1 were calculated, in a supercell of 64 atoms whose images lie 9.8 Å apart. There, at one mean-value k-point, away from Γ, VASP relaxed nine defect structures with PBEsol, and then, with r²SCAN, the best at each charge that the defect held. A relaxation stops, often at its first step in the second functional, once it is predicted to gain under 4 meV more in the first or 8 meV in the second, and that gain is counted. One that runs out of steps may have up to 50 meV left. The size correction (after Kumagai and Oba) uses a static permittivity of 10.7 to 11.7 by axis.", "Only the nearest neighbours are listed, so longer bonds may be left out.", "The remaining notes are on the crystal's structure and ground state.", "r²SCAN puts Cu's and Ag's filled d levels too high, so such a compound's gap is typically 0.8 to 1.5 eV too narrow, and can close."], "values": {"host_band_gap_eV": 2.07, "stable_charges": [0, -1], "further_charges_may_be_stable": true, "transition_levels": [{"charges": "0/-1", "above_valence_band_eV": 0.71, "below_conduction_band_eV": 1.36}]}, "structure": {"cell": {"a": 4.894, "c": 7.507}, "sites": [["Ag", "2a", 0, 0, 0], ["Ag", "2c", 0, 0.5, 0.25], ["Ga", "2b", 0, 0, 0.5], ["B", "2d", 0, 0.5, 0.75], ["O", "8g", 0.1277, 0.2842, 0.6385]], "relaxed_in": "r²SCAN", "starting_structure": "a calculated one from the Alexandria database"}, "ground_state": {"method": "r²SCAN", "program": "our DFT code", "energy_above_hull_meV_per_atom": 77, "magnetic_order": "none"}, "notes_on_the_results": {"notes": ["VASP then ran HSE06 on two of the defect's structures and on the perfect cell, with the atoms held. Those are the states that were stable in r²SCAN or might become so, and the hybrid hasn't tested any other charge. The valence-band top is the perfect cell's highest level, moved by r²SCAN's step from its k-point to the true top, and the gap of 2.1 eV is HSE06's by our DFT code.", "As the Fermi level rises through the gap, the defect's charge goes from 0 to −1. (0/−1) lies 0.71 eV above the valence-band top and 1.36 eV below the conduction-band bottom. No positive state was found to be stable in the gap (but no starting structure put a second hole into the first one's distortion).", "Counting from the valence-band top, the study from r²SCAN's energies, in the same gap, has (0/−1) at 1.21 eV. That study's energy at a charge of 0 isn't plain r²SCAN's, whose self-interaction tends to spread a carrier. The trapped hole's energy is taken from its orbital, as calculated in the same structure without that carrier.", "At a charge of −1, it has 4 O at 1.62 Å, where B had 4 O at 1.49 Å. At a charge of 0, with one unpaired electron and 63% of the atoms' spin on one Ag and one O, it has 4 O at 1.61 to 1.66 Å, where B had 4 O at 1.49 Å.", "With self-interaction taken out, the study in r²SCAN traps a hole 1.21 eV from the valence-band top, at a charge of 0. Methods can differ by half an eV or more on such a carrier, even on one structure."]}, "run_times": {"this_property": ["Our DFT code, r²SCAN single point (8 atoms, 5×5×5 k-mesh): 5 s on 4 vCPUs (Intel Xeon 6975P-C).", "Our DFT code, HSE06 single point with band energies (8 atoms, 6×6×6 k-mesh, bands at 2 k-points): 30 s on 16 vCPUs (AMD EPYC).", "Our DFT code, r²SCAN single point with band energies (8 atoms, 6×6×6 k-mesh, bands at 4 k-points): 11 s on 4 vCPUs (Intel Xeon Platinum 8175M).", "Our DFT code, r²SCAN DFPT Γ-point phonons, permittivity and Born charges with their ground state (8 atoms, 245 k-points, further k-points of its own for the field's response): 1.9 min on 4 vCPUs (Intel Xeon 6975P-C).", "pydefect, finite-size charge corrections, 16 runs: 1 to 3 s each on 4 vCPUs (AMD EPYC), summing to 34 s.", "Its runs, timed or not, include those on the perfect crystal, and the semilocal search for the defect's structures."]}}